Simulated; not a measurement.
{"formula": "SrIr", "space_group": "R-3m", "property": "one free layer's structure and bands, and the energy to peel it off the crystal", "method": {"name": "r²SCAN+rVV10", "program": "dft", "known_error": "Layers with moments or a Hubbard U are all but untested against measurement, and in our tests of r²SCAN+rVV10 on others its exfoliation energies lay within the wide scatter of measurements for three crystals and 35% under the one measurement for a fourth, and of gapless layers only graphene has been compared, whose work function it put 0.3 eV too low."}, "notes": ["The layer's values leave out spin–orbit coupling.", "The free layer keeps the order of spins that it has within the crystal, though the crystal as a whole is antiferromagnetic, and no other was tried.", "r²SCAN can give a metal moments that the real one lacks, so the layer's may be false, and so may the bands that it has with them.", "The layer was relaxed with about 14 Å of vacuum between its images, keeping its symmetry, and wasn't tested for distortions or unstable vibrations. Its cell is converged to about 0.3% by its stress, with any steps made between relaxations in fixed cells.", "The space group and the ground state are the bulk crystal's, as are the sizes of the errors in the later notes, though their warnings about the method hold for the layer too.", "The remaining notes are on the crystal's structure and ground state.", "The magnetic orders were compared without spin–orbit coupling, which is strong on Ir, and can change which is lowest.", "r²SCAN+rVV10 can give a metal moments that are too large, or that the real one lacks, and can choose the wrong order."], "caution": "Some of these results are doubtful; see the notes after them.", "values": {"exfoliation_energy_meV_per_Å2": 38.4, "exfoliation_energy_meV_per_atom": 154, "layer_band_gap_eV": 0.0, "layer_states_at_fermi_level_per_eV_per_atom": 0.71, "layer_work_function_eV": 2.76, "layer_magnetic_order": "ferromagnetic", "layer_net_moment_μB_per_formula_unit": 0.82, "layer_thickness_between_outermost_nuclei_Å": 3.87, "layer_strain_when_freed_percent": 1.1, "layer_spacing_in_the_crystal_Å": 8.19, "shortest_contact_between_layers_Å": 4.82}, "structure": {"free_layer": {"layer_group_in_its_standard_setting": "p6/mmm", "cell": {"a": 4.352, "b": 4.352, "gamma": 120.0}, "columns": ["element", "x", "y", "height_Å", "moment_within_its_sphere_μB"], "atoms": [["Sr", 0.0, 0.0, -1.936, -0.01], ["Sr", 0.0, 0.0, 1.936, -0.01], ["Ir", 0.3333, 0.6667, 0.0, -0.55], ["Ir", 0.6667, 0.3333, 0.0, -0.55]], "relaxed_in": "r²SCAN+rVV10"}, "bulk_crystal": {"cell": {"a": 4.306, "c": 24.561}, "sites": [["Sr", "6c", 0, 0, 0.0827], ["Ir", "6c", 0, 0, 0.3332]], "relaxed_in": "r²SCAN+rVV10", "starting_structure": "a calculated one from the Alexandria database"}}, "ground_state": {"method": "r²SCAN+rVV10", "program": "dft", "energy_above_hull_meV_per_atom": 42, "magnetic_order": "antiferromagnetic"}, "notes_on_the_results": {"notes": ["Those differ slightly, which adds to the error of any difference between the runs, and can by itself fail a check.", "The shortest contact between the crystal's layers is Sr–Sr, which may be partly a chemical bond, unlike those in the van der Waals crystals of our tests.", "The remaining notes are on the crystal's structure and ground state.", "The crystal lies 42 meV per atom above another structure of this formula, one built by analogy with a form of CaIr, in space group P6_3/mmc."]}, "run_times": {"this_property": ["r²SCAN+rVV10 single point, 2 runs (8 atoms, 676 k-points, spin-polarised): 40 to 75 s each on 16 vCPUs.", "r²SCAN+rVV10 single point, 2 runs (4 atoms, 169 k-points, spin-polarised, cell with vacuum): 23 to 40 s each on 4 vCPUs (AMD EPYC).", "r²SCAN+rVV10 relaxation in a fixed cell, 3 runs (4 atoms, 169 k-points, spin-polarised, cell with vacuum, 4 steps): 30 to 85 s each on 16 vCPUs, summing to 2.6 min.", "r²SCAN+rVV10 single point with band energies (4 atoms, 169 k-points, bands at 90 k-points, spin-polarised, cell with vacuum): 24 s on 16 vCPUs (AMD EPYC).", "Together these used 83 vCPU-minutes."]}}